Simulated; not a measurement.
{"formula": "ZrPd8Bi2", "space_group": "P-1", "property": "orbital make-up of the electronic states", "method": {"name": "r²SCAN, with Löwdin's projections of the states", "program": "our DFT code", "known_error": "In our tests on 61 crystals, our DFT code and VASP agreed within 0.05 eV on a centre and 1 point on a share nine times in ten, but another choice of orbitals often changes a share by 10 to 60% of itself, and typically moves a centre by 0.1 eV, or by 0.3 for an early metal's d and 0.7 for a metal's p."}, "notes": ["Our DFT code projects the states on free atoms' orbitals, made orthogonal by Löwdin's method, and our own script averages over energy, so counts and shares are approximate.", "A shell's centre is the mean energy of the middle 80% of its filled states, over all its element's atoms, and its marks are the means around their 10% and 90% points. Its count includes its share of the bonds, so a formally empty shell has one too.", "Energies are from the Fermi level, and states are counted down to −12 eV, or −17 for Zr 4d, Bi 6s and Bi 6p. A shell may have gaps between its marks, so its centre is a mean and needn't be a level. Weight in a distant band can pull a mark far out, and the centre too.", "Densities of states are of both spins, and are converged to about 5%, except beside narrow peaks and in dips. Those at the Fermi level are averaged over about 0.1 eV, so beside a steep edge they take in its tail.", "The rest of the states lies in shells that aren't named, such as most elements' outer s, or in no orbital, as between the atoms. Most metals' empty p shells aren't projected on, so their neighbours' counts and shares take in part of that weight.", "These states are calculated without spin–orbit coupling, which would split Bi 6p."], "structure": {"cell": {"a": 4.974, "b": 5.012, "c": 7.703, "alpha": 96.05, "beta": 92.17, "gamma": 98.46}, "sites": [["Zr", "1a", 0, 0, 0], ["Pd", "2i", 0.0776, 0.5425, 0.1767], ["Pd", "2i", 0.1658, 0.0957, 0.3507], ["Pd", "2i", 0.2647, 0.637, 0.5445], ["Pd", "2i", 0.4614, 0.735, 0.9116], ["Bi", "2i", 0.3905, 0.2012, 0.717]], "relaxed_in": "r²SCAN", "starting_structure": "a calculated one from the Alexandria database"}, "values": {"filled_shells": {"Zr 4d": {"electrons_per_atom": 2.8, "centre_eV": -3.07, "lower_mark_eV": -5.2, "upper_mark_eV": -0.6}, "Pd 4d": {"electrons_per_atom": 9.3, "centre_eV": -2.88, "lower_mark_eV": -4.6, "upper_mark_eV": -1.2}, "Bi 6s": {"electrons_per_atom": 1.7, "centre_eV": -11.44, "lower_mark_eV": -12.4, "upper_mark_eV": -3.2}, "Bi 6p": {"electrons_per_atom": 3.1, "centre_eV": -4.28, "lower_mark_eV": -6.0, "upper_mark_eV": -0.9}}, "states_at_the_fermi_level_per_eV_per_atom": 0.45, "mean_states_per_eV_per_atom_in_ranges_from_the_fermi_level": {"−1.5 to 0 eV": 0.89, "−0.3 to 0 eV": 0.39, "0 to 0.3 eV": 0.43, "0 to 1.5 eV": 0.43}, "shares_at_the_fermi_level_percent": {"Pd 4d": 45, "Bi 6p": 17, "Zr 4d": 15, "Bi 6s": 3, "the rest": 20}, "states_at_the_fermi_level_per_eV_per_atom_of_its_element": {"Zr 4d": 0.73, "Pd 4d": 0.28, "Bi 6s": 0.073, "Bi 6p": 0.41}}, "ground_state": {"method": "r²SCAN", "program": "our DFT code", "energy_above_hull_meV_per_atom": 77, "magnetic_order": "none"}, "notes_on_the_results": {"notes": ["Within 1.5 eV of the Fermi level the density of states, per eV and atom and averaged over about 0.1 eV, is highest (1.58) at the lower end of that range. Within 1.5 eV of the Fermi level it is lowest (0.34) at +0.65 eV."]}, "run_times": {"this_property": ["Our DFT code, r²SCAN single point with density of states (11 atoms, 245 k-points, 1,638-point k-mesh for the density of states): 2.5 min on 16 vCPUs (Intel Xeon)."]}}